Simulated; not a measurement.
{"formula": "Ti3Ta2Mn3", "space_group": "Immm", "property": "electric field gradients and quadrupole couplings", "method": {"name": "r²SCAN", "program": "dft", "known_error": "In our tests on 74 crystals, none a known magnet or with a U, 83 quadrupole couplings lay typically 10% from the measured ones, but small ones can be far off, and in four salts with nearly degenerate d orbitals Fe's Mössbauer splittings were mostly 1.6 to 3 times too large."}, "notes": ["The gradients are for atoms at rest. Vzz is the tensor's principal value of largest size. A coupling is the size of eQVzz/h, for the isotope's tabulated quadrupole moment Q (Stone, IAEA, INDC(NDS)-0833, 2021). A site's number counts its element's sites in the structure's order.", "Spin–orbit coupling is left out, which can move the gradients at and beside Ta. In our tests it moved some heavy elements' by next to nothing, and Bi's in Bi₂Se₃ by over half.", "The gradients are those of the magnetic state, whose order, uneven filling of the orbitals or slight distortion can give a site a gradient or an asymmetry that the structure's symmetry forbids. Where it makes a site's atoms differ, the largest is given. An NQR line leaves out the hyperfine field of that order, which would split it.", "The remaining notes are on the crystal's structure and ground state.", "r²SCAN can give a metal moments that are too large, or that the real one lacks, and can choose the wrong order."], "caution": "Some of these results are doubtful; see the notes after them.", "values": {"sites": {"Ti1": {"Vzz_1e21_V_per_m2": 0.56, "asymmetry": 0.1, "isotope": "49Ti", "quadrupole_coupling_size_MHz": 3.33, "highest_NQR_line_MHz": 0.714}, "Ti2": {"Vzz_1e21_V_per_m2": 0.4, "asymmetry": 0.66, "isotope": "49Ti", "quadrupole_coupling_size_MHz": 2.36, "highest_NQR_line_MHz": 0.483}, "Ta": {"Vzz_1e21_V_per_m2": 7.31, "asymmetry": 0.9, "isotope": "181Ta", "quadrupole_coupling_size_MHz": 560, "highest_NQR_line_MHz": 110}, "Mn1": {"Vzz_1e21_V_per_m2": -0.57, "asymmetry": 0.39, "Vzz_axis": "along b", "isotope": "55Mn", "quadrupole_coupling_size_MHz": 4.55, "highest_NQR_line_MHz": 1.33}, "Mn2": {"Vzz_1e21_V_per_m2": -0.76, "asymmetry": 0.88, "Vzz_axis": "along c", "isotope": "55Mn", "quadrupole_coupling_size_MHz": 6.07, "highest_NQR_line_MHz": 1.64}}}, "structure": {"cell": {"a": 3.19, "b": 4.398, "c": 17.641}, "sites": [["Ti", "2a", 0, 0, 0], ["Ti", "4j", 0.5, 0, 0.3839], ["Ta", "4i", 0, 0, 0.2471], ["Mn", "2c", 0.5, 0.5, 0], ["Mn", "4j", 0.5, 0, 0.1202]], "relaxed_in": "r²SCAN", "starting_structure": "a calculated one from the Alexandria database"}, "ground_state": {"method": "r²SCAN", "program": "dft", "energy_above_hull_meV_per_atom": 64, "magnetic_order": "ferrimagnetic", "kind_of_order_is_decided_in_this_method": false}, "notes_on_the_results": {"notes": ["By Löwdin's projections, Mn1's d orbitals hold 5.89 electrons, and dxy + dx²−y² − (dxz + dyz)/2 − dz² is +0.08, with z along the axis of Vzz; Mn2's d orbitals hold 5.79 electrons, and dxy + dx²−y² − (dxz + dyz)/2 − dz² is +0.01, with z along the axis of Vzz. These counts move charge from anions to cations, so they compare only between sites with like neighbours, and to about 0.03 electron. A positive imbalance makes Vzz more positive, but uneven p orbitals, which aren't counted, often outweigh it.", "At Ti1, Ti2 and Ta, a coarser mesh of k-points may change the gradient by up to a quarter, or by 0.04 × 10²¹ V/m² where it is small.", "Where the asymmetry is near 1, Vzz's sign and axis say little.", "The remaining notes are on the crystal's structure and ground state.", "The magnetic order is undecided, since the lowest states are too close to rank with confidence."]}, "run_times": {"this_property": ["r²SCAN single point with electric field gradients, 2 runs (8 atoms, spin-polarised): 69 s (1,620 k-points) and 2.8 min (3,840 k-points) on 16 vCPUs (AMD EPYC).", "r²SCAN single point (8 atoms, 768 k-points, spin-polarised): 51 s on 16 vCPUs (AMD EPYC).", "Together these used 76 vCPU-minutes."]}}